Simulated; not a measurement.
{"formula": "BaNi2As2", "space_group": "C2/c", "property": "electric field gradients and quadrupole couplings", "method": {"name": "r²SCAN", "program": "our DFT code", "known_error": "In our tests on 74 crystals, 83 quadrupole couplings of various elements lay typically 10% from the measured ones, and within 25% four times in five, though small ones can be far off."}, "notes": ["The gradients are for atoms at rest. Vzz is the tensor's principal value of largest size. A coupling is the size of eQVzz/h, for the isotope's tabulated quadrupole moment Q (Stone, IAEA, INDC(NDS)-0833, 2021).", "The gradient at Ni is less sure than the known error says. In our repeats of gradients over 0.3 × 10²¹ V/m² that passed our other checks, our DFT code's and VASP's sizes differed by over a quarter at 17 of 48 sites of Ni and 12 of 44 of Ir, against 4% of all others."], "caution": "Some of these results are doubtful; see the notes after them.", "structure": {"cell": {"a": 10.782, "b": 6.541, "c": 7.786, "beta": 133.39}, "sites": [["Ba", "4e", 0, 0.124, 0.25], ["Ni", "8f", 0.107, 0.391, 0.9914], ["As", "8f", 0.1853, 0.3696, 0.7736]], "relaxed_in": "r²SCAN", "starting_structure": "a calculated one from the Alexandria database"}, "values": {"sites": {"Ba": {"Vzz_1e21_V_per_m2": -2.2, "asymmetry": 0.32, "isotope": "137Ba", "quadrupole_coupling_size_MHz": 12.6, "highest_NQR_line_MHz": 6.4}, "Ni": {"Vzz_1e21_V_per_m2": 2.75, "asymmetry": 0.97, "isotope": "61Ni", "quadrupole_coupling_size_MHz": 10.8, "highest_NQR_line_MHz": 6.18}, "As": {"Vzz_1e21_V_per_m2": 6.6, "asymmetry": 0.67, "Vzz_axis": "at 87° to its shortest bond (to Ni)", "isotope": "75As", "quadrupole_coupling_size_MHz": 49.6, "highest_NQR_line_MHz": 26.6}}}, "ground_state": {"method": "r²SCAN", "program": "our DFT code", "energy_above_hull_meV_per_atom": 15, "magnetic_order": "none"}, "notes_on_the_results": {"notes": ["By Löwdin's projections, As's p orbital along the axis of Vzz holds 1.21 electrons, and the two across it 1.29 each on average. These counts move charge from anions to cations, so they compare only between sites with like neighbours, and to about 0.03 electron. In our tests an imbalance of under 0.2 electron followed the gradient poorly.", "At Ba and Ni, a coarser mesh of k-points may change the gradient by up to a quarter, or by 0.04 × 10²¹ V/m² where it is small.", "Where the asymmetry is near 1, Vzz's sign and axis say little.", "The remaining notes are on the crystal's structure and ground state.", "The crystal lies 15 meV per atom above another structure of this formula, one from the Materials Project in space group I4/mmm."]}, "run_times": {"this_property": ["Our DFT code, r²SCAN single point with electric field gradients, 2 runs (10 atoms): 28 s (10×10×10 k-mesh) and 95 s (2,028 k-points) on 16 vCPUs (Intel Xeon).", "Our DFT code, r²SCAN single point (10 atoms, 504 k-points): 15 s on 16 vCPUs (AMD EPYC).", "Together these used 37 vCPU-minutes."]}}